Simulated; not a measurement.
{"formula": "MgNbFe4", "space_group": "F-43m", "property": "magnetic moments under pressure", "method": {"name": "r²SCAN, from cells of slightly less and more volume with the shape and atoms relaxed, at 0 K", "program": "dft", "known_error": "In our tests of r²SCAN on three strongly magnetic metals, the net moment's fall with pressure was within 12% of the measured one in two of them, but three times too small in YFe₂, and in 29 crystals whose d ln m/d ln V was 1 or more, another meta-GGA found no magnetic order in half, and typically differed by a factor of two in the rest."}, "notes": ["The remaining notes are on the crystal's structure and ground state.", "r²SCAN puts the magnetic metals Cr, Fe and Co too low in energy beside many of their compounds, so one that has been made can seem unstable, most of all where that element is among its competing phases.", "r²SCAN can give a metal moments that are too large, or that the real one lacks, and can choose the wrong order."], "structure": {"cell": {"a": 6.869}, "sites": [["Mg", "4a", 0, 0, 0], ["Nb", "4c", 0.25, 0.25, 0.25], ["Fe", "16e", 0.6258, 0.6258, 0.6258]], "relaxed_in": "r²SCAN", "starting_structure": "a calculated one from the Open Quantum Materials Database"}, "values": {"log_moment_slope_with_log_volume": 1.25, "hydrostatic_bulk_modulus_GPa": 142}, "ground_state": {"method": "r²SCAN", "program": "dft", "energy_above_hull_meV_per_atom": 41, "magnetic_order": "ferrimagnetic"}, "notes_on_the_results": {"notes": ["With 2% less and more volume (steps of 0.02 in ln V), and the shape and atoms relaxed, in the same magnetic order, the pressure changes by +2.97 and −2.73 GPa, which is a bulk modulus of 142 GPa.", "The integral of the spin density's size, which is 1.98 μB per atom, changes by −2.56% when squeezed and by +2.43% when stretched, so d ln m/d ln V is 1.25. The net moment changes by −0.058 and +0.049 μB per formula unit."]}, "run_times": {"this_property": ["r²SCAN relaxation in a fixed cell, 3 runs (6 atoms, 10×10×10 k-mesh, spin-polarised): from 9 s (1 step) to 13 s (3 steps) on 16 vCPUs, summing to 31 s."]}}